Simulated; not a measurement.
{"material": "amorphous SiO₂/largely crystalline HfO₂ with an oxide layer of Eu, at 3.6×10¹⁴ cations/cm²", "family": "thinner and thicker dipole layers between amorphous silica and largely crystalline hafnia", "design": {"dopant": "Eu", "codopant": null, "share": 50, "cations": 4}, "added_cations_1e14_per_cm2": {"Eu": 3.63}, "method": "Learned potentials made this structure. NEP89 quenched the two films, and PET-MAD relaxed them, and then, with every mass set to 25 u, melted the middle of the stack at 5000 K, held it at 3200 K for 4.5 ps, cooled it to 1400 K in 9 ps and then to 100 K, and relaxed it. r²SCAN in VASP at 420 eV (PAW, Γ point, dipole correction) then relaxed it for up to 12 steps, towards 0.12 eV/Å. Atoms tagged 0 stayed where the potentials put them, and those tagged 2 moved as one body. A threshold shift is the vacuum step of a blank, which is the same stack with a layer of HfO₂, less this stack's. The learned potential is poor for open 4f shells, so it melted Y in place of Eu, and only the DFT relaxation tells the two apart. There Eu is trivalent, with its 4f electrons held in the core, so their levels are left out of the gap. Our DFT code has no PAW file of Eu, Gd or Yb with 4f in the core, so VASP calculated these cells. The undoped ones are our DFT code's. The blank's layer has as many cations as this one. What HSE06 adds to the blank is taken from a blank with eight. No cell was tested for whether bonds still join the silica to the hafnia.", "check_against_measurements": "At this dose the method failed its check. With La, Al and Y, mean shifts from the blank were 0.165 V off, where predicting no shift gives 0.166, though the three came out in the measured order. From the stack with no layer, which wasn't the check's zero, they were 0.05 V off. The measured values were interpolated or scaled from other doses, and the other elements and quantities are unchecked at this one. No measured shift was compared for Eu.", "limits": "There is no silicon channel, gate metal or fixed charge, and the layer was put at the interface by hand. The potentials have no explicit long-range electrostatics. PET-MAD's energies favour large dipoles more than r²SCAN's do, so it probably exaggerates differences between layers. The slab's free faces can set its gap. The melt's height is fixed by an assumed volume for each oxide, which the added thickness mostly repeats.", "note": "This is one small glass. Its step scatters from glass to glass by 0.6 to 1.2 V, depending on the layer, so only the mean of many is a prediction. A state's shares are of its weight inside VASP's PAW spheres, and another division would give other shares.", "zero_of_the_shifts": "The blank only adds HfO₂ to HfO₂, which should shift nothing, yet its vacuum step lies 0.21 ± 0.05 V from that of the stack with no layer, for an unknown cause. So the zero of these shifts is unsure by about that much, and those from the blank were mostly more negative than the measured ones.", "threshold_shift_of_all_cells_V": {"mean": -0.26, "standard_error": 0.078, "cells": 127, "mean_from_the_stack_with_no_layer": -0.049}, "r2SCAN": {"vacuum_step_hafnia_less_silica_eV": -1.266, "slab_gap_eV": 4.143, "highest_filled_state_shares": {"Si": 0.0, "O": 0.92, "Hf": 0.08, "Eu": 0.0}, "lowest_empty_state_shares": {"Si": 0.0, "O": 0.17, "Hf": 0.83, "Eu": 0.0}, "threshold_shift_V": -0.312, "largest_force_left_eV_per_angstrom": 0.057, "dopants": {"Eu": {"effective_coordination_number": 5.74, "oxygen_bond_angstrom": 2.325, "share_of_its_oxygens_on_Si": 0.42, "share_of_its_oxygens_on_Hf": 0.89}}, "Si_O_Si_bridges": 41, "oxygens_on_one_Si": 14, "O_O_bonds": 0}, "structure_from_the_learned_potentials": {"cell_angstrom": [10.5, 10.5, 28.0], "elements": "Si O O O O Si O Si O O O O O O O O Si O O O O Si Si O Si Si Si Si O O O O O O O O O Si O O O Si Si O O O Si O Si Si Si Si O O Si O O O O O O O Si Si O O Si Si O Si O O O O O O O Hf O O O O O O Hf Hf Hf Hf Hf Hf Hf O O Hf Hf Hf Hf Hf Hf Hf Hf Hf Hf O O O O O Hf O O O Hf O O Hf O O O O O O O O O O O O O Hf O O Hf O O O O O Hf O O O O O O Eu O Eu O O O O Eu Eu", "tags": "0000011001100101111111111000100010000001101111100111010010010100111111102211121211121211122221211111122122122111212211122212221222112222111221121111111111", "positions_angstrom": [[9.438, 1.567, 7.392], [3.667, 6.087, 7.551], [10.252, 8.343, 5.771], [7.912, 2.169, 7.545], [0.241, 3.894, 8.673], [9.961, 9.333, 11.932], [5.529, 7.914, 15.004], [0.986, 3.529, 7.3], [6.335, 0.138, 7.306], [7.446, 7.866, 10.123], [6.789, 0.638, 11.234], [3.45, 8.221, 9.075], [4.907, 9.695, 5.414], [1.687, 2.048, 10.474], [9.073, 8.654, 8.271], [2.821, 3.89, 11.888], [1.405, 4.67, 12.213], [8.634, 2.672, 15.791], [0.719, 5.348, 10.881], [7.619, 8.979, 16.722], [0.496, 8.857, 13.067], [6.31, 6.947, 10.824], [3.357, 2.824, 15.909], [1.652, 5.648, 13.502], [10.092, 4.902, 9.77], [6.342, 1.71, 7.662], [2.511, 9.424, 8.485], [1.383, 8.343, 5.975], [2.314, 1.4, 12.931], [2.467, 2.821, 7.422], [5.47, 8.047, 7.355], [5.261, 2.635, 6.845], [4.379, 2.206, 14.824], [9.355, 0.16, 6.611], [1.267, 4.969, 6.626], [10.402, 2.577, 6.536], [9.43, 6.233, 9.011], [3.481, 10.419, 5.826], [10.253, 1.352, 8.786], [1.72, 10.179, 9.624], [5.307, 6.538, 9.608], [2.72, 5.62, 6.305], [7.321, 0.153, 12.694], [8.905, 4.053, 10.539], [5.838, 1.892, 9.171], [5.267, 5.662, 14.088], [2.784, 2.275, 11.651], [7.583, 8.795, 6.026], [6.082, 9.27, 6.491], [5.801, 1.832, 10.754], [4.928, 7.226, 13.605], [8.965, 7.71, 9.556], [2.229, 6.995, 5.541], [10.316, 0.289, 11.257], [9.071, 9.065, 6.682], [2.196, 9.582, 5.256], [7.093, 5.674, 11.381], [1.453, 8.596, 7.581], [3.56, 4.339, 5.638], [5.593, 7.564, 12.141], [3.37, 10.364, 7.467], [9.932, 8.226, 10.744], [4.518, 7.212, 8.364], [3.714, 2.834, 6.325], [0.219, 7.138, 15.565], [0.424, 3.447, 12.607], [1.645, 1.058, 14.36], [7.661, 4.211, 11.575], [1.909, 2.262, 15.438], [0.691, 0.865, 10.017], [4.269, 1.74, 11.265], [3.457, 1.497, 5.395], [0.272, 9.859, 20.717], [3.777, 2.085, 20.926], [2.547, 6.1, 18.631], [3.865, 2.436, 17.405], [0.561, 4.409, 17.137], [7.276, 0.613, 22.306], [2.086, 3.618, 19.166], [7.271, 9.858, 20.719], [5.518, 3.439, 19.089], [7.99, 6.244, 16.18], [0.022, 1.035, 14.367], [5.523, 7.019, 22.737], [6.895, 2.334, 17.874], [3.775, 0.611, 22.305], [9.61, 2.891, 13.912], [7.119, 9.695, 18.604], [3.611, 7.771, 17.877], [2.024, 8.45, 21.202], [9.024, 3.203, 21.222], [9.022, 4.577, 22.691], [2.025, 1.763, 22.741], [0.813, 5.269, 18.89], [5.524, 8.449, 21.202], [1.367, 5.424, 15.502], [8.987, 4.481, 16.79], [1.777, 8.28, 14.479], [6.008, 6.035, 15.948], [3.856, 4.356, 18.436], [9.244, 7.746, 16.966], [7.273, 5.869, 22.316], [3.773, 5.87, 22.316], [8.483, 3.511, 18.452], [9.023, 7.018, 22.737], [5.522, 9.824, 22.669], [6.5, 4.052, 16.361], [2.022, 4.577, 22.69], [5.525, 3.201, 21.222], [8.017, 1.376, 13.567], [8.035, 3.963, 13.134], [4.885, 6.11, 17.594], [0.273, 5.869, 22.315], [10.328, 9.501, 16.725], [3.772, 4.609, 20.737], [0.275, 0.613, 22.305], [3.415, 7.807, 13.498], [5.468, 8.494, 19.034], [10.106, 4.534, 14.941], [0.273, 4.611, 20.735], [5.523, 4.578, 22.69], [7.274, 4.611, 20.736], [3.925, 9.619, 17.157], [0.274, 2.088, 20.926], [9.027, 9.822, 22.67], [2.022, 7.019, 22.735], [9.652, 6.188, 18.176], [3.774, 7.333, 20.92], [0.273, 7.332, 20.918], [9.024, 8.448, 21.202], [2.657, 7.243, 16.113], [6.497, 1.173, 16.091], [2.026, 3.202, 21.222], [9.025, 1.761, 22.744], [7.273, 7.332, 20.919], [7.276, 2.087, 20.927], [2.385, 10.18, 14.851], [8.379, 0.796, 18.025], [0.431, 9.934, 18.61], [5.527, 1.762, 22.744], [2.025, 9.824, 22.67], [3.174, 4.438, 16.145], [9.032, 8.717, 18.995], [3.769, 9.858, 20.717], [8.465, 9.504, 12.576], [3.652, 0.593, 18.757], [6.413, 3.193, 11.38], [4.881, 10.249, 15.291], [5.884, 0.798, 18.758], [1.988, 8.675, 18.986], [1.536, 0.93, 18.496], [6.042, 10.276, 13.552], [8.699, 0.391, 15.865], [6.447, 2.797, 14.528]]}, "structure_after_r2SCAN": {"cell_angstrom": [10.5, 10.5, 28.0], "elements": "Si O O O O Si O Si O O O O O O O O Si O O O O Si Si O Si Si Si Si O O O O O O O O O Si O O O Si Si O O O Si O Si Si Si Si O O Si O O O O O O O Si Si O O Si Si O Si O O O O O O O Hf O O O O O O Hf Hf Hf Hf Hf Hf Hf O O Hf Hf Hf Hf Hf Hf Hf Hf Hf Hf O O O O O Hf O O O Hf O O Hf O O O O O O O O O O O O O Hf O O Hf O O O O O Hf O O O O O O Eu O Eu O O O O Eu Eu", "tags": "0000011001100101111111111000100010000001101111100111010010010100111111102211121211121211122221211111122122122111212211122212221222112222111221121111111111", "positions_angstrom": [[9.438, 1.567, 7.392], [3.667, 6.087, 7.551], [10.252, 8.343, 5.771], [7.912, 2.169, 7.545], [0.241, 3.894, 8.673], [9.996, 9.35, 11.898], [5.526, 7.916, 14.962], [0.986, 3.529, 7.3], [6.335, 0.138, 7.306], [7.453, 7.866, 10.126], [6.794, 0.6, 11.149], [3.45, 8.221, 9.075], [4.907, 9.695, 5.414], [1.711, 2.067, 10.412], [9.073, 8.654, 8.271], [2.849, 3.89, 11.836], [1.43, 4.67, 12.161], [8.587, 2.739, 15.681], [0.73, 5.357, 10.844], [7.574, 8.982, 16.63], [0.538, 8.894, 13.021], [6.3, 6.952, 10.802], [3.301, 2.912, 15.775], [1.675, 5.651, 13.439], [10.095, 4.906, 9.752], [6.342, 1.71, 7.662], [2.511, 9.424, 8.485], [1.383, 8.343, 5.975], [2.308, 1.374, 12.849], [2.467, 2.821, 7.422], [5.47, 8.047, 7.355], [5.261, 2.635, 6.845], [4.292, 2.278, 14.67], [9.355, 0.16, 6.611], [1.267, 4.969, 6.626], [10.402, 2.577, 6.536], [9.43, 6.233, 9.011], [3.481, 10.419, 5.826], [10.253, 1.352, 8.786], [1.726, 10.182, 9.62], [5.305, 6.532, 9.591], [2.72, 5.62, 6.305], [7.37, 0.18, 12.612], [8.896, 4.046, 10.485], [5.837, 1.932, 9.158], [5.241, 5.667, 14.046], [2.798, 2.276, 11.598], [7.583, 8.795, 6.026], [6.082, 9.27, 6.491], [5.81, 1.818, 10.733], [4.901, 7.239, 13.576], [8.969, 7.71, 9.551], [2.229, 6.995, 5.541], [10.322, 0.309, 11.226], [9.071, 9.065, 6.682], [2.196, 9.582, 5.256], [7.049, 5.651, 11.314], [1.453, 8.596, 7.581], [3.56, 4.339, 5.638], [5.572, 7.565, 12.112], [3.37, 10.364, 7.467], [9.943, 8.227, 10.728], [4.518, 7.212, 8.364], [3.714, 2.834, 6.325], [0.189, 7.177, 15.457], [0.447, 3.449, 12.556], [1.596, 1.109, 14.272], [7.665, 4.218, 11.522], [1.844, 2.368, 15.298], [0.706, 0.878, 9.997], [4.284, 1.724, 11.242], [3.457, 1.497, 5.395], [0.242, 9.908, 20.582], [3.746, 2.134, 20.79], [2.498, 6.152, 18.545], [3.824, 2.504, 17.255], [0.54, 4.441, 17.027], [7.245, 0.661, 22.171], [2.072, 3.659, 19.043], [7.24, 9.907, 20.584], [5.471, 3.46, 18.968], [7.966, 6.265, 16.112], [-0.02, 1.076, 14.256], [5.492, 7.068, 22.602], [6.87, 2.373, 17.75], [3.744, 0.66, 22.169], [9.6, 2.95, 13.847], [7.085, 9.739, 18.488], [3.581, 7.802, 17.818], [1.993, 8.499, 21.066], [8.993, 3.252, 21.086], [8.991, 4.626, 22.556], [1.994, 1.811, 22.606], [0.793, 5.288, 18.774], [5.493, 8.498, 21.066], [1.335, 5.476, 15.415], [8.981, 4.512, 16.684], [1.749, 8.344, 14.48], [5.991, 6.079, 15.906], [3.836, 4.405, 18.323], [9.209, 7.772, 16.87], [7.242, 5.918, 22.181], [3.742, 5.918, 22.18], [8.475, 3.536, 18.339], [8.992, 7.067, 22.602], [5.491, 9.872, 22.533], [6.444, 4.106, 16.293], [1.991, 4.626, 22.555], [5.494, 3.25, 21.087], [8.021, 1.467, 13.413], [8.086, 4.065, 13.07], [4.852, 6.148, 17.534], [0.242, 5.917, 22.179], [10.308, 9.499, 16.604], [3.741, 4.658, 20.601], [0.244, 0.661, 22.17], [3.408, 7.885, 13.504], [5.443, 8.54, 18.925], [10.085, 4.596, 14.854], [0.242, 4.659, 20.6], [5.492, 4.626, 22.555], [7.243, 4.66, 20.6], [3.898, 9.609, 17.053], [0.243, 2.136, 20.791], [8.996, 9.871, 22.534], [1.992, 7.067, 22.6], [9.667, 6.237, 18.057], [3.743, 7.382, 20.785], [0.242, 7.381, 20.783], [8.993, 8.497, 21.067], [2.611, 7.283, 16.067], [6.434, 1.27, 15.97], [1.995, 3.25, 21.086], [8.994, 1.81, 22.608], [7.242, 7.381, 20.784], [7.245, 2.136, 20.792], [2.314, 10.25, 14.832], [8.336, 0.819, 17.886], [0.368, 9.99, 18.48], [5.496, 1.81, 22.609], [1.994, 9.873, 22.535], [3.142, 4.522, 16.032], [8.996, 8.754, 18.876], [3.738, 9.906, 20.582], [8.515, 9.532, 12.565], [3.577, 0.65, 18.629], [6.438, 3.148, 11.422], [4.797, 10.32, 15.164], [5.864, 0.834, 18.604], [1.962, 8.768, 18.874], [1.421, 1.001, 18.303], [6.141, 10.26, 13.512], [8.621, 0.39, 15.685], [6.38, 2.935, 14.362]]}, "run_times": ["melt and quench of 2 cells with the learned potential PET-MAD, 64 runs (154 atoms): 1,886 to 5,614 s each on 4 vCPUs (AMD EPYC, Intel Xeon).", "r²SCAN relaxation in VASP, 127 runs (154 atoms): 874 to 3,984 s each on 16 vCPUs (AMD EPYC, Intel Xeon).", "HSE06 single point in VASP, 4 runs (154 atoms): 1,485 to 1,872 s each on 16 vCPUs (AMD EPYC, Intel Xeon)."]}